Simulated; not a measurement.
{"formula": "Na3MnNp2N6", "space_group": "C2/m", "property": "band gap", "method": {"name": "HSE06, without phonons or spin–orbit coupling", "program": "dft", "known_error": "We have no test on such magnets, and in our tests on four magnetic dioxides of actinides HSE06 missed the measured gap by 0.3 eV on average."}, "notes": ["Whether the gap is direct is judged in the zone of the magnetic cell, which is twice as large as the crystal's primitive cell and folds its bands.", "Spin–orbit coupling, which is left out, splits a partly filled f shell, and may change this gap markedly.", "The remaining notes are on the crystal's structure and ground state.", "One of its competing phases is an azide, and r²SCAN makes azides too stable beside N₂. So an azide can seem stable though the real one would release energy by giving off N₂.", "A partly filled 5f shell has several states in r²SCAN, and a calculation can end in one that is up to 0.1 eV per atom above the lowest, with another gap and another ranking of the magnetic orders.", "The ground state's moments on neptunium are the spins alone, without the orbital moments that spin–orbit coupling brings. The real moments on neptunium, and their order, may be quite different, or they may vanish.", "r²SCAN puts the filled 5f levels of neptunium too high and the empty ones too low, so the real gap may be much wider than r²SCAN's.", "r²SCAN can choose the wrong magnetic order, or give one to a crystal that really has none."], "structure": {"cell": {"a": 5.514, "b": 10.4, "c": 5.786, "beta": 105.08}, "sites": [["Na", "2a", 0, 0, 0], ["Na", "4g", 0, 0.3434, 0], ["Mn", "2d", 0, 0.5, 0.5], ["Np", "4h", 0, 0.1636, 0.5], ["N", "4i", 0.239, 0, 0.6832], ["N", "8j", 0.2453, 0.1683, 0.3052]], "relaxed_in": "r²SCAN", "starting_structure": "a calculated one from the Alexandria database"}, "values": {"band_gap_eV": 1.94, "gap_type": "indirect", "least_direct_gap_eV": 2.0, "band_gap_with_spin_orbit_eV": null}, "ground_state": {"method": "r²SCAN", "program": "dft", "energy_above_hull_meV_per_atom": 27, "band_gap_eV": 0.72, "band_gap_with_spin_orbit_eV": 0.69, "magnetic_order": "antiferromagnetic"}, "notes_on_the_results": {"notes": ["HSE06 with spin–orbit coupling isn't set up here for magnets. The change that the coupling makes in r²SCAN would leave a gap of 1.91 eV, but what it does to this partly filled shell there needn't hold in HSE06."]}, "run_times": {"this_property": ["HSE06 single point with band energies, 2 runs (24 atoms, 20 k-points, bands at 6 k-points, spin-polarised): 7.2 to 8.6 min each on 16 vCPUs (Intel Xeon).", "PBEsol+U single point, 2 runs (24 atoms, 12 k-points, spin-polarised): 23 to 35 s each on 4 vCPUs (Intel Xeon).", "PBEsol+U search for the lowest filling of the orbitals (24 atoms, 12 k-points, spin-polarised, light settings): 47 s on 4 vCPUs (Intel Xeon).", "Together these used 4.3 vCPU-hours."]}}